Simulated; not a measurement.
{"formula": "Mg5RhPt6", "space_group": "Immm", "property": "relaxed structure and formation energy", "method": {"name": "r²SCAN", "program": "our DFT code", "known_error": "On alloys and other crystals with few anions or none in our tests, it missed measured formation enthalpies by 0.05 eV per atom and volumes by 1.5% on average. Its competing phases and elements may have used any of our builds. Put on one zero, their energies agreed within 0.13 meV per atom in nine of ten, but about one magnetic run in fifty ended in another state."}, "notes": ["A learned potential took the relaxation's first steps, and DFT finished it. No distortion of lower symmetry was looked for, except any that an order of spins or orbitals brings, so the crystal may be unstable against one.", "The values with spin–orbit coupling rest on a further run, with no atom moved. All the others leave it out. In our tests on six compounds, our DFT code and VASP differed by 0.01 eV per atom on average in the coupling's effect on the formation energy.", "The hull is built from a list of measured and predicted phases of these elements, in the same method. Most of those were relaxed by a learned potential and then loosely by DFT, which in a few left the potential's cell as it was.", "In our tests the cohesive energies of 22 transition metals missed by 0.4 eV per atom on average, and a compound carries its elements' errors in proportion.", "The states at the Fermi level are averaged over about 0.1 eV.", "A label such as Mg1 counts that element's sites, in the structure's order.", "The formation energy is relative to hcp Mg, fcc Rh and fcc Pt.", "Our list of phases has no other structure of this formula, so none was compared."], "structure": {"cell": {"a": 4.065, "b": 7.452, "c": 12.113}, "sites": [["Mg", "2a", 0, 0, 0], ["Mg", "4i", 0, 0, 0.3462], ["Mg", "4j", 0.5, 0, 0.1703], ["Rh", "2d", 0.5, 0, 0.5], ["Pt", "4h", 0, 0.2591, 0.5], ["Pt", "8l", 0, 0.2454, 0.1663]], "relaxed_in": "r²SCAN", "before_relaxation": {"source": "a calculated one from the Alexandria database", "space_group": "Immm", "cell": {"a": 4.104, "b": 7.487, "c": 12.245}, "sites": [["Mg", "2a", 0, 0, 0], ["Mg", "4i", 0, 0, 0.3461], ["Mg", "4j", 0.5, 0, 0.1705], ["Rh", "2d", 0.5, 0, 0.5], ["Pt", "4h", 0, 0.26, 0.5], ["Pt", "8l", 0, 0.2448, 0.1665]]}}, "values": {"formation_energy_eV_per_atom": -0.748, "energy_above_hull_meV_per_atom": 40, "cohesive_energy_eV_per_atom": 4.75, "band_gap_eV": 0.0, "states_at_fermi_level_per_eV_per_atom": 0.37, "unenhanced_sommerfeld_coefficient_mJ_per_K2_per_mol_of_atoms": 0.88, "density_g_per_cm3": 12.63, "volume_Å3_per_atom": 15.29, "magnetic_order": "none", "formation_energy_with_spin_orbit_eV_per_atom": -0.717, "band_gap_with_spin_orbit_eV": 0.0, "states_at_fermi_level_with_spin_orbit_per_eV_per_atom": 0.4, "dimensions_of_bonding": 3, "is_polar": false, "nearest_neighbours_Å": {"Mg–Pt": 2.68, "Mg–Rh": 2.76}, "neighbours": {"Mg1": "8 Pt (4 at 2.71 and 4 at 2.72 Å) and 4 Mg at 2.90 Å [cuboctahedron]", "Mg2": "8 Pt (2 at 2.68, 4 at 2.78 and 2 at 2.85 Å), 2 Rh at 2.76 Å and 2 Mg at 2.94 Å [cuboctahedron]", "Mg3": "8 Pt (6 at 2.73 and 2 at 2.74 Å) and 4 Mg (2 at 2.90 and 2 at 2.94 Å) [cuboctahedron]", "Rh": "4 Mg at 2.76 Å and 8 Pt (4 at 2.77 and 4 at 2.80 Å) [cuboctahedron]", "Pt1": "6 Mg (2 at 2.68, 2 at 2.71 and 2 at 2.73 Å), 2 Rh at 2.80 Å and 4 Pt at 2.86 Å [cuboctahedron]", "Pt2": "7 Mg at 2.72 to 2.85 Å, 1 Rh at 2.77 Å and 4 Pt (2 at 2.86 and 2 at 2.87 Å) [cuboctahedron]"}, "lowest_mixture_of_other_formulas": [{"formula": "MgPt", "space_group": "P4/mmm", "share_of_atoms": 0.75, "formation_energy_eV_per_atom": -0.912, "structure_is_by_analogy": true}, {"formula": "MgPt3", "space_group": "Pm-3m", "share_of_atoms": 0.167, "formation_energy_eV_per_atom": -0.625, "structure_is_from": "the Materials Project"}, {"formula": "Rh", "share_of_atoms": 0.083}], "energy_above_that_mixture_meV_per_atom": 40}, "notes_on_the_results": {"notes": ["No lower state came from starting with parallel or opposed spins. The first, coarse run had moments, which died in the relaxation."]}, "run_times": {"relaxation_and_ground_state": ["The learned potential PET-MAD, first guess at the structure, which DFT may not use (12 atoms): 12 s on 4 vCPUs (AMD EPYC).", "Our DFT code, r²SCAN single point, 7 runs (12 atoms): from 11 s (192 k-points, light settings) to 22 s (189 k-points, spin-polarised, light settings) on 4 vCPUs (AMD EPYC), summing to 1.8 min.", "Our DFT code, r²SCAN single point, 5 runs: from 11 s (12 atoms, 540 k-points) to 30 s (24 atoms, 144 k-points, spin-polarised, light settings) on 16 vCPUs, summing to 1.7 min.", "Our DFT code, r²SCAN relaxation, 2 runs (12 atoms, 225 k-points, spin-polarised, 6 steps): 16 to 17 s each on 16 vCPUs (AMD EPYC).", "Our DFT code, r²SCAN single point with band energies (12 atoms, 288 k-points, bands at 192 k-points): 13 s on 16 vCPUs (AMD EPYC).", "Our DFT code, r²SCAN single point with density of states (12 atoms, 128 k-points, 1,024-point k-mesh for the density of states): 9 s on 16 vCPUs (AMD EPYC).", "Our DFT code, r²SCAN+SOC single point with density of states (12 atoms, 128 k-points, 1,024-point k-mesh for the density of states): 27 s on 16 vCPUs (AMD EPYC).", "Together these used 57 vCPU-minutes."]}}